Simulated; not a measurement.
{"formula": "Cs2MgGe3Se8", "space_group": "P2_12_12_1", "property": "relaxed structure and ground state", "method": {"name": "optB86b-vdW", "program": "VASP 6.6.1", "in_general": "The crystal is relaxed with density functional theory in VASP, a plane-wave PAW code, using optB86b-vdW, a nonlocal van der Waals functional, with spin. DFT starts from a learned potential's guess (PET-MAD or PET-OMat) where that lies near the starting structure, and from the starting structure too where the guess goes far. A few collinear magnetic orders are tried wherever a moment survives, and the relaxation keeps the starting symmetry unless such an order lowers it. All this is at 0 K, for perfectly ordered crystals, without zero-point energy, spin–orbit coupling or a Hubbard U. VASP gives the energies, forces and stresses, and our own optimiser moves the atoms and the cell, with the stress corrected for the finite cutoff."}, "structure": {"cell": {"a": 7.675, "b": 12.53, "c": 17.911}, "sites": [["Cs", "4a", 0.2289, 0.1861, 0.3469], ["Cs", "4a", 0.2422, 0.1198, 0.948], ["Mg", "4a", 0.0146, 0.0017, 0.6528], ["Ge", "4a", 0.0115, 0.5259, 0.3462], ["Ge", "4a", 0.2372, 0.5523, 0.6768], ["Ge", "4a", 0.2409, 0.5641, 0.0169], ["Se", "4a", -0.0061, 0.3973, 0.4493], ["Se", "4a", 0.0119, 0.9095, 0.2637], ["Se", "4a", 0.0105, 0.126, 0.768], ["Se", "4a", 0.0188, 0.1256, 0.5364], ["Se", "4a", 0.2211, 0.365, 0.6417], ["Se", "4a", 0.2355, 0.1366, 0.1503], ["Se", "4a", 0.2341, 0.3766, 0.0508], ["Se", "4a", 0.2391, 0.3675, 0.8417]], "relaxed_in": "optB86b-vdW", "starting_structure": "a measured one from the Crystallography Open Database", "before_relaxation": {"space_group": "P2_12_12_1", "cell": {"a": 7.663, "b": 12.724, "c": 17.772}, "sites": [["Cs", "4a", 0.2306, 0.1874, 0.3483], ["Cs", "4a", 0.2442, 0.1261, 0.9462], ["Mg", "4a", 0.0193, 0.001, 0.6524], ["Ge", "4a", 0.0168, 0.5255, 0.3467], ["Ge", "4a", 0.235, 0.5501, 0.6776], ["Ge", "4a", 0.2399, 0.56, 0.017], ["Se", "4a", 0, 0.4027, 0.4497], ["Se", "4a", 0.0038, 0.9127, 0.2622], ["Se", "4a", 0.0089, 0.1212, 0.7677], ["Se", "4a", 0.0154, 0.1207, 0.5353], ["Se", "4a", 0.221, 0.3694, 0.6402], ["Se", "4a", 0.2285, 0.1313, 0.1501], ["Se", "4a", 0.2341, 0.3796, 0.053], ["Se", "4a", 0.2365, 0.3719, 0.8435]]}}, "values": {"volume_Å3_per_atom": 30.76, "density_g_per_cm3": 4.4, "formation_energy_eV_per_atom": -0.729, "band_gap_eV": 1.32, "least_direct_gap_eV": 1.32, "magnetic_order": "none"}, "measured": ["Measured at an unlisted temperature: a = 7.663 Å, b = 12.724 Å and c = 17.772 Å (Morris et al., Chemistry of Materials, 2013; COD 4001805). The relaxed volume is 0.6% smaller. In the measured cell, the relaxed fractional coordinates put every atom within 0.09 Å of its measured place."], "notes_on_the_results": {"notes": ["Relaxed Cs₂MgGe₃Se₈: space group P2_12_12_1, 56 atoms in the primitive cell, 30.76 Å³ per atom, 4.40 g/cm³", "Neighbours: Cs1 has 10 Se at 3.58 to 4.31 Å and 1 Cs at 4.24 Å [1 more Se at 4.61 Å]. Cs2 has 9 Se at 3.63 to 3.91 Å. Mg has 4 Se (1 at 2.57, 2 at 2.59 and 1 at 2.60 Å) [MgSe₄ tetrahedron, angles 97 to 116°]. Ge1, Ge2 and Ge3 have 4 Se at 2.33 to 2.46 Å [GeSe₄ tetrahedron, angles 97 to 117°]. Se1 has 2 Ge at 2.42 and 2.45 Å (101° apart) and 3 Cs (1 at 3.69, 1 at 3.80 and 1 at 4.31 Å). Se2 and Se7 have 2 Ge at 2.41 to 2.46 Å (83 to 100° apart) and 3 Cs at 3.71 to 4.12 Å. Se3 and Se6 have 1 Ge at 2.33 to 2.35 Å, 1 Mg at 2.59 Å and 2 Cs at 3.58 to 3.80 Å. Se4 has 1 Ge at 2.34 Å, 1 Mg at 2.60 Å and 3 Cs (1 at 3.83, 1 at 3.86 and 1 at 3.91 Å). Se5 has 2 Ge at 2.42 and 2.43 Å (83° apart) and 2 Cs at 3.84 and 3.95 Å. Se8 has 1 Ge at 2.34 Å, 1 Mg at 2.57 Å and 1 Cs at 3.64 Å. The shortest Ge–Ge distance is 3.22 Å and Mg–Ge 3.67 Å.", "Formation energy: −0.729 eV per atom, from bcc Cs (space group Im-3m), hcp Mg (space group P6_3/mmc), Ge (space group Fd-3m) and trigonal Se (space group P3_121).", "Magnetism: no moments survive from a start with parallel spins.", "Band gap (optB86b-vdW): 1.32 eV, direct, at Γ."]}, "run_times": {"this_calculation": ["The learned potential PET-MAD, first guess at the structure, which DFT may not use (56 atoms): 18 s on 4 vCPUs (AMD EPYC).", "VASP, optB86b-vdW single point, 2 runs (56 atoms): 14 min (4 k-points, spin-polarised, light settings) and 42 min (12 k-points) on 32 vCPUs.", "The learned potential PET-OMat, finite-difference Hessian to precondition DFT's relaxation (56 atoms): 16 s on 4 vCPUs (Intel Xeon).", "VASP, optB86b-vdW relaxation (56 atoms, 4 k-points, 9 steps): 1.7 h on 32 vCPUs (Intel Xeon).", "VASP, optB86b-vdW single point with band energies (56 atoms, 8 k-points, bands at 39 k-points): 43 min on 32 vCPUs (AMD EPYC).", "Together these used 108 vCPU-hours."]}}